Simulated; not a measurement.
{"formula": "RhIr2Pd", "space_group": "R-3m", "property": "electric field gradients and quadrupole couplings", "method": {"name": "r²SCAN", "program": "our DFT code", "known_error": "These runs use's own PAW data, which differ from the ground state's."}, "notes": ["The gradients are for atoms at rest. Vzz is the tensor's principal value of largest size. A coupling is the size of eQVzz/h, for the isotope's tabulated quadrupole moment Q (Stone, IAEA, INDC(NDS)-0833, 2021).", "Spin–orbit coupling is left out, which can move the gradients at and beside Ir. In our tests it moved some heavy elements' by next to nothing, and Bi's in Bi₂Se₃ by over half."], "caution": "Some of these results are doubtful; see the notes after them.", "values": {"sites": {"Rh": {"Vzz_1e21_V_per_m2": 1.94, "asymmetry": 0.0}, "Ir": {"Vzz_1e21_V_per_m2": 4.64, "asymmetry": 0.0, "Vzz_axis": "along c", "isotope": "191Ir", "quadrupole_coupling_size_MHz": 91.6, "highest_NQR_line_MHz": 45.8}, "Pd": {"Vzz_1e21_V_per_m2": 2.72, "asymmetry": 0.0, "isotope": "105Pd", "quadrupole_coupling_size_MHz": 43.4, "highest_NQR_line_MHz": 13.0}}}, "structure": {"cell": {"a": 2.719, "c": 26.635}, "sites": [["Rh", "3a", 0, 0, 0], ["Ir", "6c", 0, 0, 0.2521], ["Pd", "3b", 0, 0, 0.5]], "relaxed_in": "r²SCAN", "starting_structure": "a calculated one from the Alexandria database"}, "ground_state": {"method": "r²SCAN", "program": "our DFT code", "energy_above_hull_meV_per_atom": 67, "magnetic_order": "none"}, "notes_on_the_results": {"notes": ["By Löwdin's projections in our DFT code, Ir's d orbitals hold 7.86 electrons, and dxy + dx²−y² − (dxz + dyz)/2 − dz² is −0.07, with z along the axis of Vzz. These counts move charge from anions to cations, so they compare only between sites with like neighbours, and to about 0.03 electron. A positive imbalance makes Vzz more positive, but uneven p orbitals, which aren't counted, often outweigh it.", "The gradient at Pd is what is left of large parts that cancel. In our repeats of gradients over 0.3 × 10²¹ V/m² that passed our other checks, our DFT code's and VASP's sizes differed by over a quarter at 3 of 36 sites of Pd.", "The gradient at Ir is less sure than the known error says.", "At Rh and Pd, a coarser mesh of k-points may change the gradient by up to a quarter, or by 0.04 × 10²¹ V/m² where it is small."]}, "run_times": {"this_property": ["Our DFT code, r²SCAN single point with electric field gradients (4 atoms, 21,296 k-points): 3.2 min on 4 vCPUs (Intel Xeon).", "Our DFT code, r²SCAN single point with electric field gradients on a coarser k-mesh as a check (4 atoms, 8,192 k-points): 68 s on 4 vCPUs (Intel Xeon).", "Our DFT code, r²SCAN single point (4 atoms, 3,456 k-points): 42 s on 4 vCPUs (Intel Xeon).", "Together these used 20 vCPU-minutes."]}}